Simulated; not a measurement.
{"formula": "Ba3Au2Sn7", "space_group": "Cmmm", "property": "relaxed structure and formation energy", "method": {"name": "r²SCAN", "program": "dft", "known_error": "On alloys and other crystals with few anions or none in our tests, it missed measured formation enthalpies by 0.05 eV per atom and volumes by 1.5% on average. Its competing phases and elements may have used any of our builds. Put on one zero, their energies agreed within 0.13 meV per atom in nine of ten, but about one magnetic run in fifty ended in another state."}, "notes": ["A learned potential took the relaxation's first steps, and DFT finished it. No distortion of lower symmetry was looked for, except any that an order of spins or orbitals brings, so the crystal may be unstable against one.", "The values with spin–orbit coupling rest on a further run, with no atom moved. All the others leave it out.", "The hull is built from a list of measured and predicted phases of these elements, in the same method. Most of those were relaxed by a learned potential and then loosely by DFT, which in a few left the potential's cell as it was.", "In our tests the cohesive energies of 22 transition metals missed by 0.4 eV per atom on average, and a compound carries its elements' errors in proportion.", "The states at the Fermi level are averaged over about 0.1 eV.", "A label such as Ba1 counts that element's sites, in the structure's order.", "The formation energy is relative to bcc Ba, fcc Au and grey Sn.", "Our list of phases has no other structure of this formula, so none was compared.", "r²SCAN puts grey tin, the reference for Sn, about 0.1 eV per atom too far below white tin, the metal (against the real difference in Mehl et al., arXiv:2010.07168). So a metal's formation energy can be about 0.1 eV too high for each Sn atom, as our fit to measured intermetallics also finds, with a wide scatter. That changes its energy above the hull only where elemental Sn is a competing phase."], "structure": {"cell": {"a": 4.879, "b": 29.611, "c": 4.977}, "sites": [["Ba", "2a", 0, 0, 0], ["Ba", "4j", 0, 0.3195, 0.5], ["Au", "4i", 0, 0.1313, 0], ["Sn", "2c", 0.5, 0, 0.5], ["Sn", "4i", 0, 0.2233, 0], ["Sn", "4i", 0, 0.4155, 0], ["Sn", "4j", 0, 0.0841, 0.5]], "relaxed_in": "r²SCAN", "before_relaxation": {"source": "a calculated one from the Alexandria database", "space_group": "Cmmm", "cell": {"a": 4.894, "b": 30.038, "c": 4.997}, "sites": [["Ba", "2a", 0, 0, 0], ["Ba", "4j", 0, 0.3195, 0.5], ["Au", "4i", 0, 0.1325, 0], ["Sn", "2c", 0.5, 0, 0.5], ["Sn", "4i", 0, 0.2238, 0], ["Sn", "4i", 0, 0.4155, 0], ["Sn", "4j", 0, 0.0844, 0.5]]}}, "values": {"formation_energy_eV_per_atom": -0.549, "energy_above_hull_meV_per_atom": 83, "cohesive_energy_eV_per_atom": 3.53, "band_gap_eV": 0.0, "states_at_fermi_level_per_eV_per_atom": 0.42, "unenhanced_sommerfeld_coefficient_mJ_per_K2_per_mol_of_atoms": 0.99, "density_g_per_cm3": 7.56, "volume_Å3_per_atom": 29.96, "magnetic_order": "none", "formation_energy_with_spin_orbit_eV_per_atom": -0.555, "band_gap_with_spin_orbit_eV": 0.0, "states_at_fermi_level_with_spin_orbit_per_eV_per_atom": 0.42, "dimensions_of_bonding": 3, "is_polar": false, "nearest_neighbours_Å": {"Au–Sn": 2.72, "Ba–Sn": 3.48}, "neighbours": {"Ba1": "12 Sn (4 at 3.48, 4 at 3.49 and 4 at 3.52 Å)", "Ba2": "10 Sn (4 at 3.71, 2 at 3.75 and 4 at 3.78 Å) and 4 Au at 3.78 Å", "Au": "5 Sn (1 at 2.72, 2 at 2.81 and 2 at 2.85 Å) and 5 Ba (4 at 3.78 and 1 at 3.89 Å)", "Sn1": "4 Ba at 3.48 Å and 8 Sn (4 at 3.49 and 4 at 3.53 Å) [cuboctahedron]", "Sn2": "1 Au at 2.72 Å, 2 Sn at 2.91 Å and 6 Ba (4 at 3.71 and 2 at 3.78 Å)", "Sn3 and Sn4": "2 Au at 2.81 to 2.85 Å (121° apart), 6 Sn at 3.48 to 3.53 Å and 4 Ba at 3.49 to 3.78 Å [distorted cuboctahedron]"}, "lowest_mixture_of_other_formulas": [{"formula": "BaAuSn3", "space_group": "I4mm", "share_of_atoms": 0.417, "formation_energy_eV_per_atom": -0.558, "structure_is_from": "the Materials Project"}, {"formula": "BaAuSn2", "space_group": "Cmcm", "share_of_atoms": 0.333, "formation_energy_eV_per_atom": -0.675, "structure_is_by_analogy": true}, {"formula": "BaSn2", "space_group": "P-3m1", "share_of_atoms": 0.25, "formation_energy_eV_per_atom": -0.696, "structure_is_from": "the Materials Project"}], "energy_above_that_mixture_meV_per_atom": 83}, "notes_on_the_results": {"notes": ["No moments survive from a start with parallel spins."]}, "run_times": {"relaxation_and_ground_state": ["The learned potential PET-MAD, first guess at the structure, which DFT may not use (12 atoms): 13 s on 4 vCPUs (AMD EPYC).", "r²SCAN single point, 3 runs (12 atoms): from 14 s (100 k-points, light settings) to 22 s (100 k-points, spin-polarised, light settings) on 4 vCPUs (Intel Xeon), summing to 52 s.", "r²SCAN single point (12 atoms, 240 k-points): 13 s on 16 vCPUs (AMD EPYC).", "r²SCAN relaxation (12 atoms, 120 k-points, 5 steps): 17 s on 16 vCPUs (Intel Xeon).", "r²SCAN single point with band energies (12 atoms, 120 k-points, bands at 150 k-points): 17 s on 16 vCPUs (AMD EPYC).", "r²SCAN single point with density of states (12 atoms, 72 k-points, 576-point k-mesh for the density of states): 11 s on 16 vCPUs (AMD EPYC).", "r²SCAN+SOC single point with density of states (12 atoms, 72 k-points, 576-point k-mesh for the density of states): 37 s on 16 vCPUs (AMD EPYC).", "Together these used 30 vCPU-minutes."]}}